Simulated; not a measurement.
{"material": "amorphous Al₅₇Hf₄₃ oxynitride with 50% N", "family": "amorphous high-κ oxides", "design": {"base": "Hf", "second": "Al", "second_percent": 57, "third": null, "third_percent": 0, "fourth": null, "fourth_percent": 0, "nitrogen": 50}, "nominal_atomic_percent": {"Al": 24.03, "Hf": 18.13, "N": 28.92, "O": 28.92}, "method": "One cell of this glass, which learned potentials quenched from the melt and DFT then relaxed. One cell's values scatter about the glass's. Springs kept the hot anions from pairing. So fast a quench leaves more disorder than a real glass has, and the composition may really crystallise or unmix. VASP then calculated the cells in r²SCAN+rVV10 at one k-point, without spin. A cell counts as relaxed if no force is over 0.15 eV/Å. A learned potential proposes how the ions follow a strain or a field, and directions in which it slides are pinned. That can leave one cell's modulus a fifth too high. The moduli are Voigt's averages, an upper bound. Neighbours are counted within 1.32 times the cation's usual distance to its three nearest anions, and their means are over the cations. The mean bond length averages each kind of bond's median. The formation energy is from the elements' crystals and molecules, whose runs had their own cutoff and k-meshes, with no correction. The electrons' responses are plain r²SCAN's. The spectrum is of independent electrons on a finer mesh, with the empty bands raised by HSE06's shift. Tauc's line is fitted where α is 30,000 to 200,000 per cm, and no gap is given where it ends well below the cells' lowest transitions. The index is at 633 nm, from ε∞ in a finite field, with that spectrum's dispersion.", "check_against_measurements": {"summary": "Against measurements on dense films and bulk glasses of oxides and oxynitrides, this method's mean error, and its root-mean-square error in a change, were: density 1% low and 5% (45 cases); Young's modulus 18% low and 21% (29 cases); index 1% high and 3% (34 cases); dielectric constant κ 3% low and 37% (76 cases); Tauc gap 13% low and 23% (31 cases, and 1 with no value). Over amorphous materials of all sorts, they were 1% high and 2% for 50 bond lengths, and 1% high and 13% for 53 coordination numbers. No formation energy or thermal conductivity was compared.", "properties": {"density": {"bar": "met", "least_change_taken_as_resolved": "12%"}, "Young's modulus": {"bar": "missed, with an error in a change of 21% (23% among films), against a bar of 11% and 64% for predicting no change", "least_change_taken_as_resolved": "26%"}, "refractive index": {"bar": "missed, with an error in a change of 4.1% among films, against a bar of 3.5% and 19% for predicting no change", "least_change_taken_as_resolved": "7%"}, "dielectric constant κ": {"bar": "missed, with an error in a change of 37% (45% among films), against a bar of 15% and 90% for predicting no change", "least_change_taken_as_resolved": "57%"}, "Tauc gap": {"bar": "missed, with an error in a change of 23%, against a bar of 9% and 39% for predicting no change", "least_change_taken_as_resolved": "26%"}, "mean bond length": {"bar": "missed, with an error in a change of 2.7% among films, against a bar of 2% and 22% for predicting no change", "least_change_taken_as_resolved": "4%"}, "mean coordination number": {"bar": "missed, with an error in a change of 13% (15% among films), against a bar of 10% and 69% for predicting no change", "least_change_taken_as_resolved": "17%"}}}, "atoms_in_the_cell": {"Al": 25, "Hf": 18, "N": 29, "O": 30}, "density_g_per_cm3": 6.493, "youngs_modulus_gpa": 173.624, "mean_coordination": 4.884, "mean_bond_length_angstrom": 1.995, "formation_energy_ev_per_atom": -2.445, "bulk_modulus_gpa": 135.938, "shear_modulus_gpa": 67.446, "failures": [], "structure_from_the_learned_potential": {"cubic_cell_side_angstrom": 10.721, "positions_angstrom": {"Al": [[4.438, 8.821, 4.956], [10.507, 0.255, 10.381], [9.162, 8.089, 3.748], [0.263, 4.42, 7.315], [2.199, 0.011, 4.984], [6.287, 4.239, 1.039], [6.628, 5.675, 9.181], [5.065, 3.941, 6.025], [4.847, 7.911, 7.712], [5.865, 10.557, 3.147], [4.943, 1.185, 5.823], [1.15, 2.573, 1.295], [7.019, 8.657, 9.735], [4.846, 8.352, 1.506], [1.104, 5.391, 2.93], [2.949, 9.902, 7.433], [4.412, 10.01, 10.218], [1.953, 2.222, 9.153], [8.507, 0.118, 7.96], [2.821, 10.452, 1.976], [4.223, 1.808, 1.215], [9.148, 9.204, 1.124], [2.009, 6.831, 8.51], [0.124, 10.589, 2.632], [1.514, 8.168, 3.779]], "Hf": [[3.481, 4.876, 0.324], [6.889, 0.627, 0.076], [6.319, 2.739, 3.698], [8.833, 2.069, 1.888], [2.942, 5.987, 5.763], [1.45, 7.905, 0.495], [9.67, 6.774, 9.29], [3.386, 3.849, 3.547], [8.427, 5.022, 4.389], [9.0, 5.715, 1.406], [7.507, 7.831, 6.51], [5.848, 6.599, 3.58], [5.187, 2.915, 9.232], [8.67, 3.575, 9.713], [10.592, 2.764, 4.542], [0.529, 0.888, 7.093], [8.127, 3.056, 6.619], [8.377, 0.244, 4.886]], "N": [[0.322, 9.641, 0.922], [8.914, 0.382, 0.594], [6.368, 7.386, 8.583], [6.378, 0.769, 4.716], [3.263, 9.142, 0.745], [3.215, 3.322, 9.778], [5.464, 7.776, 5.993], [4.853, 1.114, 10.327], [9.214, 9.933, 3.289], [4.857, 3.379, 1.967], [4.439, 5.367, 4.35], [5.385, 4.813, 10.218], [3.844, 10.424, 5.792], [1.732, 9.988, 3.387], [7.222, 4.96, 2.56], [4.425, 2.631, 4.795], [7.103, 2.755, 0.12], [9.691, 4.209, 5.977], [1.726, 4.676, 4.577], [0.071, 1.759, 2.59], [1.992, 4.182, 1.777], [6.8, 4.036, 5.368], [5.99, 9.322, 0.39], [7.865, 6.997, 4.596], [8.193, 9.741, 6.489], [8.506, 2.593, 3.889], [9.569, 1.462, 6.039], [5.336, 8.775, 3.295], [8.096, 5.575, 10.321]], "O": [[8.395, 1.936, 8.37], [8.769, 7.669, 2.041], [10.714, 7.643, 4.348], [2.697, 6.462, 10.1], [10.082, 5.028, 3.115], [10.186, 10.717, 8.633], [2.493, 1.382, 1.339], [1.392, 9.924, 6.411], [0.975, 2.813, 7.751], [0.642, 1.865, 10.365], [5.317, 2.329, 7.229], [2.284, 0.631, 8.375], [10.161, 4.748, 8.834], [4.923, 6.6, 1.716], [1.408, 1.568, 5.239], [1.686, 7.042, 2.382], [10.651, 6.454, 0.501], [7.231, 10.319, 9.039], [8.707, 8.396, 10.233], [2.907, 7.835, 4.784], [3.067, 7.737, 7.46], [4.372, 0.487, 2.483], [6.862, 1.045, 2.191], [4.164, 5.013, 7.057], [8.952, 6.895, 7.508], [4.329, 9.497, 8.535], [9.604, 3.637, 0.854], [7.2, 4.207, 8.215], [1.45, 5.703, 7.3], [0.751, 7.845, 9.197]]}}, "structure_relaxed_by_dft": {"cubic_cell_side_angstrom": 10.688, "positions_angstrom": {"Al": [[4.413, 8.792, 4.934], [10.423, 0.215, 10.329], [9.111, 8.064, 3.78], [0.137, 4.442, 7.298], [2.179, 0.085, 4.976], [6.332, 4.248, 1.025], [6.679, 5.657, 9.202], [5.069, 3.888, 5.805], [4.848, 7.888, 7.723], [5.851, 10.475, 2.907], [5.048, 1.125, 5.698], [1.037, 2.703, 1.232], [7.009, 8.667, 9.727], [4.8, 8.329, 1.425], [1.118, 5.453, 2.963], [2.984, 10.186, 7.407], [4.437, 10.091, 10.15], [1.794, 2.34, 9.143], [8.491, 0.067, 7.79], [2.782, 10.511, 1.892], [4.209, 1.874, 1.074], [9.086, 9.197, 1.187], [2.013, 6.635, 8.586], [0.162, 10.579, 2.628], [1.543, 8.16, 3.804]], "Hf": [[3.53, 4.942, 0.484], [6.97, 0.873, 10.453], [6.328, 2.648, 3.535], [8.837, 2.0, 1.845], [2.996, 5.93, 5.867], [1.474, 7.927, 0.519], [9.655, 6.805, 9.337], [3.366, 3.813, 3.52], [8.366, 4.951, 4.473], [9.002, 5.677, 1.491], [7.473, 7.728, 6.515], [5.836, 6.576, 3.578], [4.774, 3.21, 8.84], [8.793, 3.577, 9.776], [10.65, 2.968, 4.376], [0.409, 0.933, 7.088], [7.897, 2.958, 6.777], [8.333, 0.252, 4.814]], "N": [[0.33, 9.637, 0.934], [8.845, 0.323, 0.577], [6.357, 7.358, 8.6], [6.366, 0.673, 4.512], [3.249, 9.186, 0.684], [3.006, 3.492, 9.77], [5.418, 7.712, 5.974], [4.883, 1.284, 10.127], [9.227, 9.897, 3.258], [4.834, 3.429, 1.916], [4.466, 5.282, 4.451], [5.392, 4.696, 10.122], [3.85, 10.428, 5.752], [1.777, 9.979, 3.384], [7.171, 4.998, 2.6], [4.414, 2.533, 4.688], [7.421, 2.867, 0.446], [9.572, 4.085, 5.996], [1.72, 4.641, 4.59], [0.149, 1.772, 2.595], [1.995, 4.235, 1.818], [6.802, 3.912, 5.307], [5.959, 9.379, 0.362], [7.813, 6.933, 4.591], [8.153, 9.575, 6.326], [8.528, 2.482, 3.854], [9.201, 1.3, 6.407], [5.269, 8.714, 3.235], [8.108, 5.567, 10.377]], "O": [[8.157, 1.853, 8.718], [8.68, 7.639, 2.079], [0.005, 7.558, 4.266], [2.708, 6.468, 10.201], [10.092, 4.891, 3.204], [10.133, 10.597, 8.601], [2.459, 1.482, 1.219], [1.439, 9.97, 6.448], [0.801, 2.831, 7.738], [0.51, 1.863, 10.292], [5.627, 2.174, 7.076], [2.291, 0.842, 8.323], [10.231, 4.822, 8.919], [4.836, 6.541, 1.658], [1.221, 1.573, 5.221], [1.784, 7.063, 2.403], [10.618, 6.508, 0.619], [7.2, 10.212, 8.862], [8.679, 8.381, 10.257], [2.873, 7.765, 4.877], [3.261, 7.209, 7.559], [4.358, 0.534, 2.336], [6.825, 1.042, 2.039], [4.18, 4.517, 7.164], [8.94, 6.834, 7.541], [4.177, 9.441, 8.481], [9.876, 3.648, 0.895], [7.312, 4.253, 8.232], [1.444, 5.597, 7.277], [0.803, 7.768, 9.184]]}}, "run_times": ["melt and quench on the learned potential PET-MAD-S 1.6 (with VASP's single points, to correct its pressure), 6 runs (97 to 102 atoms): 6,168 to 13,751 s each on 4 vCPUs (AMD EPYC).", "r²SCAN+rVV10 relaxation in VASP, 6 runs (97 to 102 atoms): 316 to 778 s each on 16 vCPUs (AMD EPYC).", "r²SCAN response to a field in VASP, 4 runs (97 to 102 atoms): 1,249 to 1,482 s each on 16 vCPUs (AMD EPYC, Intel Xeon).", "r²SCAN+rVV10 force constants in VASP, 4 runs (97 to 102 atoms): 567 to 857 s each on 16 vCPUs (AMD EPYC).", "r²SCAN+rVV10 elastic constants in VASP, 6 runs (97 to 102 atoms): 689 to 1,421 s each on 16 vCPUs (AMD EPYC, Intel Xeon).", "HSE06 levels in VASP, 4 runs (97 to 102 atoms): 136 to 161 s each on 16 vCPUs (AMD EPYC, Intel Xeon).", "r²SCAN optical spectrum in VASP, 4 runs (97 to 102 atoms): 445 to 796 s each on 16 vCPUs (AMD EPYC)."]}